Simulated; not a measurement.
{"formula": "Tl2BeSnSe4", "space_group": "I-4", "property": "effective masses", "method": {"name": "r²SCAN+rVV10 without spin–orbit coupling or phonons, as the bare bands' conductivity masses, averaged over each edge's carriers at 300 K", "program": "The DFT code and BoltzTraP2 26.3.1", "known_error": "Without spin–orbit coupling, masses in compounds of Tl, Pb, Bi, Po or At can be far off, and in our tests on two lead chalcogenides were about four times the measured ones or more."}, "notes": ["A carrier's mass is the harmonic mean over directions.", "The distance to the next band is the least at one k-point, among the states within 0.1 eV of the edge.", "Spin–orbit coupling on its heavy atoms can change the masses markedly.", "Coordinates of k are in the reciprocal axes of the conventional cell.", "The remaining notes are on the crystal's structure and ground state.", "The gap in r²SCAN+rVV10 is typically 20 to 30% too narrow, by our tests.", "With spin–orbit coupling a gap in r²SCAN+rVV10 is usually too narrow, so it needn't be nearer the real one than the gap without."], "values": {"electron_mass_mₑ": 0.97, "electron_masses_by_direction_mₑ": {"in the ab plane": 0.99, "along c": 0.93}, "electron_density_of_states_mass_mₑ": 4.0, "effective_density_of_conduction_states_at_300_K_per_cm3": 2e+20, "conduction_bottom_at": "near k = (0.36, 0.31, 0.43)", "distance_to_the_next_conduction_band_eV": 0.46, "hole_mass_mₑ": 0.53, "hole_masses_by_direction_mₑ": {"in the ab plane": 0.45, "along c": 0.8}, "hole_density_of_states_mass_mₑ": 0.84, "effective_density_of_valence_states_at_300_K_per_cm3": 1.9e+19, "valence_top_at": "near k = (0, 0, 0.69)", "distance_to_the_next_valence_band_eV": 0.63}, "structure": {"cell": {"a": 7.267, "c": 8.278}, "sites": [["Tl", "2a", 0, 0, 0], ["Tl", "2c", 0, 0.5, 0.25], ["Be", "2b", 0, 0, 0.5], ["Sn", "2d", 0, 0.5, 0.75], ["Se", "8g", 0.1601, 0.2334, 0.6069]], "relaxed_in": "r²SCAN+rVV10", "starting_structure": "a calculated one from the Alexandria database"}, "ground_state": {"method": "r²SCAN+rVV10", "program": "dft", "energy_above_hull_meV_per_atom": 59, "magnetic_order": "none"}, "run_times": {"this_property": ["r²SCAN+rVV10 single point with band energies, 2 runs (8 atoms, 4×4×4 k-mesh): 11 s (bands at 1 k-point) and 18 s (bands at 42 k-points) on 4 vCPUs (Intel Xeon).", "r²SCAN+rVV10 single point with band energies, 5 runs (8 atoms, 4×4×4 k-mesh): from 15 s (bands at 245 k-points) to 28 s (bands at 271 k-points) on 16 vCPUs (Intel Xeon), summing to 1.9 min.", "BoltzTraP2, band interpolation and Boltzmann transport (8 atoms, 4 bands, 788 irreducible k-points): 23 s on 4 vCPUs (Intel Xeon).", "Together these used 33 vCPU-minutes."]}}